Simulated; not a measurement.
{"series": "Core levels after adsorption of TaCl5 on hydroxylated SiO₂", "what_changes": "its form and face", "about": "These values are gathered from the members' own records, and the series may have further members that aren't given here. A pair of members is compared in the methods that have both. The methods disagree on it if two put it in opposite orders, each by more than any stated margin, and it's otherwise too close to tell if one is within that margin. Signs are counted likewise. A percentage is null where the mean size is within the margin. Agreement between methods doesn't show that they're right.", "quantities": [{"quantity": "Ta 4f7/2 binding energy from the clean face's vacuum level, in eV", "methods_and_checks": ["Plane-wave PAW DFT in VASP 6.6.1, as the difference of total energies with and without a core hole, corrected on a surface for the hole's periodic images. Each functional takes the same structure, which r²SCAN+rVV10 in our DFT code relaxed, mostly from a learned potential's proposal. Each element's binding energies are tied to one measured line, so the functionals' agreement on their size shows little, and it's their changes between members that test them. The runs have a frozen core, and on our test molecules r²SCAN's 2p shifts of Al, Si, P and S were on average 6 to 7% larger than all-electron PySCF's, by up to 0.6 eV, and some metals' were off by as large a share or more. A small shift whose initial- and final-state parts nearly cancel can be off by a larger one. A member with unlike atoms of an element gives the sort that its note names. Unless the quantity names an element, that atom can be of another element from one member to the next, as the one that binds comes first. Outside metals each face has its own zero, its vacuum level, so a change of binding energy between faces includes that of their potentials, and spectra wouldn't show it as it stands. Members can differ in their site and coverage, and their own records have the known errors."], "members": [{"member": "α-quartz SiO₂(0001) with 9.7 geminal silanols per nm²", "note": "4f7/2 of Ta in TaCl5, bonded to 5 Cl, and to O of the surface; its sort is unchecked against measurements", "r²SCAN": 33.04, "HSE06": 33.09, "PBEsol": 32.37}, {"member": "α-cristobalite SiO₂(101) with 4.9 single silanols per nm²", "note": "4f7/2 of Ta in TaCl5, bonded to 5 Cl, and to O of the surface; its sort is unchecked against measurements", "r²SCAN": 33.04, "HSE06": 33.07, "PBEsol": 32.37}, {"member": "amorphous SiO₂ with 4.1 OH per nm²", "note": "4f7/2 of Ta in TaCl5, bonded to 5 Cl, and to O of the surface; its sort is unchecked against measurements", "r²SCAN": 32.87, "HSE06": 32.91, "PBEsol": 32.21}], "agreement": {"margin": 0.1, "all methods": {"on_each_member's_sign": {"agree": 3, "disagree": 0}, "on_each_pair's_order": {"agree": 2, "disagree": 0, "too_close_to_tell": 1}}, "HSE06 against r²SCAN": {"on_each_member's_sign": {"agree": 3, "disagree": 0}, "on_each_pair's_order": {"agree": 2, "disagree": 0, "too_close_to_tell": 1}, "mean_difference": 0.04, "mean_absolute_difference_as_percent_of_the_mean_size": 0.1, "mean_absolute_difference_in_changes_between_members_as_percent_of_their_mean_size": 11.8}, "PBEsol against r²SCAN": {"on_each_member's_sign": {"agree": 3, "disagree": 0}, "on_each_pair's_order": {"agree": 2, "disagree": 0, "too_close_to_tell": 1}, "mean_difference": -0.667, "mean_absolute_difference_as_percent_of_the_mean_size": 2.0, "mean_absolute_difference_in_changes_between_members_as_percent_of_their_mean_size": 5.9}}}, {"quantity": "shift from free TaCl5's Ta bonded to 5 Cl, in eV", "methods_and_checks": ["Plane-wave PAW DFT in VASP 6.6.1, as the difference of total energies with and without a core hole, corrected on a surface for the hole's periodic images. Each functional takes the same structure, which r²SCAN+rVV10 in our DFT code relaxed, mostly from a learned potential's proposal. Each element's binding energies are tied to one measured line, so the functionals' agreement on their size shows little, and it's their changes between members that test them. The runs have a frozen core, and on our test molecules r²SCAN's 2p shifts of Al, Si, P and S were on average 6 to 7% larger than all-electron PySCF's, by up to 0.6 eV, and some metals' were off by as large a share or more. A small shift whose initial- and final-state parts nearly cancel can be off by a larger one. A member with unlike atoms of an element gives the sort that its note names. Unless the quantity names an element, that atom can be of another element from one member to the next, as the one that binds comes first. Outside metals each face has its own zero, its vacuum level, so a change of binding energy between faces includes that of their potentials, and spectra wouldn't show it as it stands. Members can differ in their site and coverage, and their own records have the known errors."], "members": [{"member": "α-quartz SiO₂(0001) with 9.7 geminal silanols per nm²", "note": "4f7/2 of Ta in TaCl5, bonded to 5 Cl, and to O of the surface; counted from free TaCl5's Ta bonded to 5 Cl; its sort is unchecked against measurements", "r²SCAN": -0.8, "HSE06": -0.76, "PBEsol": -0.88}, {"member": "α-cristobalite SiO₂(101) with 4.9 single silanols per nm²", "note": "4f7/2 of Ta in TaCl5, bonded to 5 Cl, and to O of the surface; counted from free TaCl5's Ta bonded to 5 Cl; its sort is unchecked against measurements", "r²SCAN": -0.81, "HSE06": -0.77, "PBEsol": -0.88}, {"member": "amorphous SiO₂ with 4.1 OH per nm²", "note": "4f7/2 of Ta in TaCl5, bonded to 5 Cl, and to O of the surface; counted from free TaCl5's Ta bonded to 5 Cl; its sort is unchecked against measurements", "r²SCAN": -0.98, "HSE06": -0.93, "PBEsol": -1.04}], "agreement": {"margin": 0.1, "all methods": {"on_each_member's_sign": {"agree": 3, "disagree": 0}, "on_each_pair's_order": {"agree": 2, "disagree": 0, "too_close_to_tell": 1}}, "HSE06 against r²SCAN": {"on_each_member's_sign": {"agree": 3, "disagree": 0}, "on_each_pair's_order": {"agree": 2, "disagree": 0, "too_close_to_tell": 1}, "mean_difference": 0.0433, "mean_absolute_difference_as_percent_of_the_mean_size": 5.0, "mean_absolute_difference_in_changes_between_members_as_percent_of_their_mean_size": 5.6}, "PBEsol against r²SCAN": {"on_each_member's_sign": {"agree": 3, "disagree": 0}, "on_each_pair's_order": {"agree": 2, "disagree": 0, "too_close_to_tell": 1}, "mean_difference": -0.07, "mean_absolute_difference_as_percent_of_the_mean_size": 8.1, "mean_absolute_difference_in_changes_between_members_as_percent_of_their_mean_size": 11.1}}}, {"quantity": "Cl 2p3/2 binding energy from the clean face's vacuum level, in eV", "methods_and_checks": ["Plane-wave PAW DFT in VASP 6.6.1, as the difference of total energies with and without a core hole, corrected on a surface for the hole's periodic images. Each functional takes the same structure, which r²SCAN+rVV10 in our DFT code relaxed, mostly from a learned potential's proposal. Each element's binding energies are tied to one measured line, so the functionals' agreement on their size shows little, and it's their changes between members that test them. The runs have a frozen core, and on our test molecules r²SCAN's 2p shifts of Al, Si, P and S were on average 6 to 7% larger than all-electron PySCF's, by up to 0.6 eV, and some metals' were off by as large a share or more. A small shift whose initial- and final-state parts nearly cancel can be off by a larger one. A member with unlike atoms of an element gives the sort that its note names. Unless the quantity names an element, that atom can be of another element from one member to the next, as the one that binds comes first. Outside metals each face has its own zero, its vacuum level, so a change of binding energy between faces includes that of their potentials, and spectra wouldn't show it as it stands. Members can differ in their site and coverage, and their own records have the known errors."], "members": [{"member": "α-quartz SiO₂(0001) with 9.7 geminal silanols per nm²", "note": "2p3/2 of Cl in TaCl5, bonded to Ta; the mean of 4 at 204.75 and 1 at 205.29 in r²SCAN; its sort is unchecked against measurements", "r²SCAN": 204.86, "HSE06": 204.9, "PBEsol": 204.83}, {"member": "α-cristobalite SiO₂(101) with 4.9 single silanols per nm²", "note": "2p3/2 of Cl in TaCl5, bonded to Ta; the mean of 4 at 204.75 and 1 at 205.32 in r²SCAN; its sort is unchecked against measurements", "r²SCAN": 204.86, "HSE06": 204.89, "PBEsol": 204.84}, {"member": "amorphous SiO₂ with 4.1 OH per nm²", "note": "2p3/2 of Cl in TaCl5, bonded to Ta; the mean of 4 at 204.52 and 1 at 205.06 in r²SCAN; its sort is unchecked against measurements", "r²SCAN": 204.63, "HSE06": 204.66, "PBEsol": 204.6}], "agreement": {"margin": 0.1, "all methods": {"on_each_member's_sign": {"agree": 3, "disagree": 0}, "on_each_pair's_order": {"agree": 2, "disagree": 0, "too_close_to_tell": 1}}, "HSE06 against r²SCAN": {"on_each_member's_sign": {"agree": 3, "disagree": 0}, "on_each_pair's_order": {"agree": 2, "disagree": 0, "too_close_to_tell": 1}, "mean_difference": 0.0333, "mean_absolute_difference_as_percent_of_the_mean_size": 0.0, "mean_absolute_difference_in_changes_between_members_as_percent_of_their_mean_size": 4.3}, "PBEsol against r²SCAN": {"on_each_member's_sign": {"agree": 3, "disagree": 0}, "on_each_pair's_order": {"agree": 2, "disagree": 0, "too_close_to_tell": 1}, "mean_difference": -0.0267, "mean_absolute_difference_as_percent_of_the_mean_size": 0.0, "mean_absolute_difference_in_changes_between_members_as_percent_of_their_mean_size": 4.3}}}, {"quantity": "shift from free TaCl5's Cl bonded to Ta, in eV", "methods_and_checks": ["Plane-wave PAW DFT in VASP 6.6.1, as the difference of total energies with and without a core hole, corrected on a surface for the hole's periodic images. Each functional takes the same structure, which r²SCAN+rVV10 in our DFT code relaxed, mostly from a learned potential's proposal. Each element's binding energies are tied to one measured line, so the functionals' agreement on their size shows little, and it's their changes between members that test them. The runs have a frozen core, and on our test molecules r²SCAN's 2p shifts of Al, Si, P and S were on average 6 to 7% larger than all-electron PySCF's, by up to 0.6 eV, and some metals' were off by as large a share or more. A small shift whose initial- and final-state parts nearly cancel can be off by a larger one. A member with unlike atoms of an element gives the sort that its note names. Unless the quantity names an element, that atom can be of another element from one member to the next, as the one that binds comes first. Outside metals each face has its own zero, its vacuum level, so a change of binding energy between faces includes that of their potentials, and spectra wouldn't show it as it stands. Members can differ in their site and coverage, and their own records have the known errors."], "members": [{"member": "α-quartz SiO₂(0001) with 9.7 geminal silanols per nm²", "note": "2p3/2 of Cl in TaCl5, bonded to Ta; the mean of 4 at -1.21 and 1 at -0.68 in r²SCAN; counted from free TaCl5's Cl bonded to Ta (the mean of 5 such atoms, at 205.97 eV in r²SCAN, which lie from 205.54 to 206.26); its sort is unchecked against measurements", "r²SCAN": -1.11, "HSE06": -1.11, "PBEsol": -1.14}, {"member": "α-cristobalite SiO₂(101) with 4.9 single silanols per nm²", "note": "2p3/2 of Cl in TaCl5, bonded to Ta; the mean of 4 at -1.22 and 1 at -0.64 in r²SCAN; counted from free TaCl5's Cl bonded to Ta (the mean of 5 such atoms, at 205.97 eV in r²SCAN, which lie from 205.54 to 206.26); its sort is unchecked against measurements", "r²SCAN": -1.1, "HSE06": -1.11, "PBEsol": -1.13}, {"member": "amorphous SiO₂ with 4.1 OH per nm²", "note": "2p3/2 of Cl in TaCl5, bonded to Ta; the mean of 4 at -1.45 and 1 at -0.91 in r²SCAN; counted from free TaCl5's Cl bonded to Ta (the mean of 5 such atoms, at 205.97 eV in r²SCAN, which lie from 205.54 to 206.26); its sort is unchecked against measurements", "r²SCAN": -1.34, "HSE06": -1.34, "PBEsol": -1.37}], "agreement": {"margin": 0.1, "all methods": {"on_each_member's_sign": {"agree": 3, "disagree": 0}, "on_each_pair's_order": {"agree": 2, "disagree": 0, "too_close_to_tell": 1}}, "HSE06 against r²SCAN": {"on_each_member's_sign": {"agree": 3, "disagree": 0}, "on_each_pair's_order": {"agree": 2, "disagree": 0, "too_close_to_tell": 1}, "mean_difference": -0.00333, "mean_absolute_difference_as_percent_of_the_mean_size": 0.3, "mean_absolute_difference_in_changes_between_members_as_percent_of_their_mean_size": 4.2}, "PBEsol against r²SCAN": {"on_each_member's_sign": {"agree": 3, "disagree": 0}, "on_each_pair's_order": {"agree": 2, "disagree": 0, "too_close_to_tell": 1}, "mean_difference": -0.03, "mean_absolute_difference_as_percent_of_the_mean_size": 2.5, "mean_absolute_difference_in_changes_between_members_as_percent_of_their_mean_size": 0.0}}}, {"quantity": "shift from the substrate's own line, of a surface atom that the species has changed, in eV", "methods_and_checks": ["Plane-wave PAW DFT in VASP 6.6.1, as the difference of total energies with and without a core hole, corrected on a surface for the hole's periodic images. Each functional takes the same structure, which r²SCAN+rVV10 in our DFT code relaxed, mostly from a learned potential's proposal. Each element's binding energies are tied to one measured line, so the functionals' agreement on their size shows little, and it's their changes between members that test them. The runs have a frozen core, and on our test molecules r²SCAN's 2p shifts of Al, Si, P and S were on average 6 to 7% larger than all-electron PySCF's, by up to 0.6 eV, and some metals' were off by as large a share or more. A small shift whose initial- and final-state parts nearly cancel can be off by a larger one. A member with unlike atoms of an element gives the sort that its note names. Unless the quantity names an element, that atom can be of another element from one member to the next, as the one that binds comes first. Outside metals each face has its own zero, its vacuum level, so a change of binding energy between faces includes that of their potentials, and spectra wouldn't show it as it stands. Members can differ in their site and coverage, and their own records have the known errors."], "members": [{"member": "α-quartz SiO₂(0001) with 9.7 geminal silanols per nm²", "note": "1s of surface O bonded to H and Si, and to Ta of the species; its sort is unchecked against measurements", "r²SCAN": 1.08, "HSE06": 1.12, "PBEsol": 0.99}, {"member": "α-cristobalite SiO₂(101) with 4.9 single silanols per nm²", "note": "1s of surface O bonded to H and Si, and to Ta of the species; its sort is unchecked against measurements", "r²SCAN": 1.23, "HSE06": 1.27, "PBEsol": 1.13}, {"member": "amorphous SiO₂ with 4.1 OH per nm²", "note": "1s of surface O bonded to H and Si, and to Ta of the species; its sort is unchecked against measurements", "r²SCAN": 0.49, "HSE06": 0.55, "PBEsol": 0.46}], "agreement": {"margin": 0.1, "all methods": {"on_each_member's_sign": {"agree": 3, "disagree": 0}, "on_each_pair's_order": {"agree": 3, "disagree": 0}}, "HSE06 against r²SCAN": {"on_each_member's_sign": {"agree": 3, "disagree": 0}, "on_each_pair's_order": {"agree": 3, "disagree": 0}, "mean_difference": 0.0467, "mean_absolute_difference_as_percent_of_the_mean_size": 5.0, "mean_absolute_difference_in_changes_between_members_as_percent_of_their_mean_size": 2.7}, "PBEsol against r²SCAN": {"on_each_member's_sign": {"agree": 3, "disagree": 0}, "on_each_pair's_order": {"agree": 3, "disagree": 0}, "mean_difference": -0.0733, "mean_absolute_difference_as_percent_of_the_mean_size": 7.9, "mean_absolute_difference_in_changes_between_members_as_percent_of_their_mean_size": 9.5}}}]}